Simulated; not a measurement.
{"material": "Cu(001) on Ni₂B(101) (CuAl₂ structure)", "family": "metal films on borides", "design": {"metal": "Cu(001)", "substrate": "Ni2B(101)"}, "interface": "Cu(001) on Ni₂B(101) (CuAl₂ structure)", "metal_structure": "fcc", "model": "A clean film on a clean face, at 0 K. It is strained to a common cell with at least six of its atoms to a layer, and never to a smaller one or a multiple of that, even where the two lattices match, so it usually meets the face at many different sites. The work of adhesion is the work to part them, or twice the metal's surface energy if that is less. The contact angle follows from it by the Young–Dupré equation.", "method": "r²SCAN+rVV10 with PAW at 450 eV, in the DFT code. The learned potential PET-MAD searched for the face's reconstruction and the film's placing, and DFT relaxed the lowest that it found, with the ceramic's lower half held and the film's outer layers rigid. There is no dipole correction. Each material's crystal and surface energy, and an insulator's band edges, were calculated once beforehand, and aren't among this design's timed runs.", "check_against_measurements": {"summary": "The work of adhesion was compared with published wetting, mostly read at second hand (Samsonov 1973, Passerone 2006 and 2007, and others). Nearly all is of liquid drops, whose works were divided by 0.78, the median ratio of the liquids' measured tensions to the calculated surface energies. On 18 pairs, changes were 1.21 J/m² off, against 1.36 for predicting none. All 18 were calculated to wet fully, though 13 were measured at over 90°, perhaps on oxidised faces. Each value is then twice the metal's surface energy, whatever the substrate. With one disputed pair, Cu on TiB₂, the method is no better than predicting no change. The height is unchecked. Those pairs are all on TiB₂, ZrB₂ and HfB₂, so the other borides are unchecked, as are films of Sb, Bi and compounds.", "properties": {"work of adhesion": {"bar": "missed, with an error in a change of 1.21 J/m² where at most 0.45 was allowed, and 55% of signs right where 80% were needed", "least_change_taken_as_resolved": "1.3 J/m²"}}}, "work_of_adhesion_J_per_m2": 3.89, "work_to_part_J_per_m2": 3.89, "work_to_part_before_sides_relax_J_per_m2": 4.12, "work_to_part_by_PET_MAD_J_per_m2": 3.22, "given_back_as_sides_relax_J_per_m2": {"film": 0.14, "ceramic": 0.1}, "contact_angle_degrees": 23, "metal_surface_energy_J_per_m2": 2.02, "ceramic_surface_energy_mean_of_both_faces_J_per_m2": 2.85, "first_layer_above_highest_ceramic_atom_angstrom": 1.7, "first_layer_to_nearest_ceramic_atom": {"Cu–Ni": {"least_angstrom": 2.31, "mean_angstrom": 2.38, "film_atoms": 10, "film_atoms_near_the_least": 10, "near_means_within_angstrom": 0.35}, "Cu–B": {"least_angstrom": 2.08, "mean_angstrom": 2.51, "film_atoms": 10, "film_atoms_near_the_least": 4, "near_means_within_angstrom": 0.35}}, "in_the_top_angstrom_of_a_cell_of_the_bare_face": "2 Ni and 1 B", "area_angstrom2": 63.6, "film_principal_strains": [0.0275, -0.0232], "angle_as_laid_between_film_shortest_in_plane_bond_and_face_shortest_repeat_degrees": 37.3, "k_mesh": [5, 2, 1], "crystals": ["Ni₂B is indexed in I4/mcm, with a = 4.919 Å, c = 4.199 Å, as DFT relaxed it. It started from the Crystallography Open Database's entry 1511265, which PET-MAD relaxed first."], "structure_relaxed_by_PET_MAD": {"cell_angstrom": [[2.978, 3.915, 0.0], [-10.296, 7.831, 0.0], [0.0, 0.0, 26.514]], "elements": ["Ni", "Ni", "Ni", "Ni", "B", "B", "B", "B", "Ni", "Ni", "Ni", "Ni", "Ni", "Ni", "Ni", "Ni", "B", "B", "B", "B", "Ni", "Ni", "Ni", "Ni", "Ni", "Ni", "Ni", "Ni", "B", "B", "B", "B", "Ni", "Ni", "Ni", "Ni", "Ni", "Ni", "Ni", "Ni", "B", "B", "B", "B", "Ni", "Ni", "Ni", "Ni", "Ni", "Ni", "Ni", "Ni", "B", "B", "B", "B", "Ni", "Ni", "Ni", "Ni", "Ni", "Ni", "Ni", "Ni", "B", "B", "B", "B", "Ni", "Ni", "Ni", "Ni", "Cu", "Cu", "Cu", "Cu", "Cu", "Cu", "Cu", "Cu", "Cu", "Cu", "Cu", "Cu", "Cu", "Cu", "Cu", "Cu", "Cu", "Cu", "Cu", "Cu", "Cu", "Cu", "Cu", "Cu", "Cu", "Cu", "Cu", "Cu", "Cu", "Cu", "Cu", "Cu", "Cu", "Cu", "Cu", "Cu", "Cu", "Cu", "Cu", "Cu"], "positions_angstrom": [[-2.849, 7.312, 5.5], [-6.912, 7.312, 5.5], [2.299, 3.397, 5.5], [-1.764, 3.397, 5.5], [-4.889, 6.822, 5.764], [-8.952, 6.822, 5.764], [0.259, 2.906, 5.764], [-3.804, 2.906, 5.764], [-3.89, 4.948, 5.913], [-4.975, 8.863, 5.913], [-9.038, 8.863, 5.913], [0.173, 4.948, 5.913], [-1.871, 5.538, 6.981], [-5.934, 5.538, 6.981], [-7.019, 9.453, 6.981], [-0.786, 1.622, 6.981], [-5.967, 7.643, 7.244], [-10.03, 7.643, 7.244], [-0.819, 3.727, 7.244], [-4.882, 3.727, 7.244], [-3.939, 7.116, 7.56], [-8.002, 7.116, 7.56], [1.209, 3.201, 7.56], [-2.854, 3.201, 7.56], [-3.942, 5.039, 8.609], [-5.027, 8.955, 8.609], [-9.09, 8.955, 8.609], [0.121, 5.039, 8.609], [-1.905, 4.539, 8.866], [-5.968, 4.539, 8.866], [-7.053, 8.454, 8.866], [-0.82, 0.624, 8.866], [-1.963, 6.631, 9.126], [-6.026, 6.631, 9.126], [-7.111, 10.546, 9.126], [-0.878, 2.716, 9.126], [-4.019, 7.212, 10.248], [-8.079, 7.182, 10.231], [1.13, 3.271, 10.21], [-2.933, 3.29, 10.22], [-2.993, 5.376, 10.476], [-7.061, 5.373, 10.509], [-8.135, 9.272, 10.454], [-1.901, 1.451, 10.451], [-5.021, 4.887, 10.744], [-6.107, 8.77, 10.747], [0.127, 0.954, 10.73], [-0.953, 4.882, 10.732], [-2.041, 6.714, 11.778], [-6.113, 6.693, 11.834], [-7.215, 10.616, 11.786], [-0.966, 2.801, 11.767], [-4.117, 6.2, 12.16], [-5.232, 10.087, 12.121], [1.012, 2.285, 12.118], [-0.039, 6.208, 12.122], [-3.044, 4.387, 12.37], [-4.165, 8.292, 12.434], [-8.204, 8.353, 12.339], [1.053, 4.422, 12.32], [-5.112, 4.952, 13.548], [-6.185, 8.88, 13.674], [0.091, 1.023, 13.607], [-0.981, 4.932, 13.484], [-5.166, 7.005, 13.724], [-6.296, 10.962, 13.566], [-0.024, 3.135, 13.559], [-1.086, 7.03, 13.647], [-3.046, 6.419, 13.868], [-7.309, 6.634, 13.858], [-8.368, 10.529, 13.89], [-2.011, 2.587, 13.889], [-10.382, 10.404, 15.579], [-8.203, 8.69, 15.436], [-6.112, 7.318, 15.734], [-4.241, 5.794, 15.764], [-12.538, 12.121, 15.578], [-8.966, 12.393, 15.462], [-6.705, 10.711, 15.609], [-4.646, 9.205, 15.733], [-2.668, 7.756, 15.768], [-11.028, 14.029, 15.617], [-10.645, 12.185, 17.379], [-8.584, 10.601, 17.325], [-6.536, 9.07, 17.443], [-4.436, 7.513, 17.528], [-2.387, 5.931, 17.46], [-12.136, 10.228, 17.355], [-10.078, 8.642, 17.345], [-8.007, 7.116, 17.43], [-5.946, 5.562, 17.516], [-3.858, 3.975, 17.478], [-10.347, 10.437, 19.234], [-8.287, 8.871, 19.234], [-6.228, 7.305, 19.234], [-4.169, 5.739, 19.234], [-12.406, 12.003, 19.234], [-8.858, 12.395, 19.234], [-6.798, 10.828, 19.234], [-4.739, 9.262, 19.234], [-2.68, 7.696, 19.234], [-10.917, 13.961, 19.234], [-10.632, 12.199, 21.014], [-8.573, 10.633, 21.014], [-6.513, 9.067, 21.014], [-4.454, 7.501, 21.014], [-2.395, 5.934, 21.014], [-12.121, 10.241, 21.014], [-10.062, 8.675, 21.014], [-8.002, 7.109, 21.014], [-5.943, 5.543, 21.014], [-3.884, 3.977, 21.014]]}, "structure_relaxed_by_DFT": {"cell_angstrom": [[2.978, 3.915, 0.0], [-10.296, 7.831, 0.0], [0.0, 0.0, 26.514]], "elements": ["Ni", "Ni", "Ni", "Ni", "B", "B", "B", "B", "Ni", "Ni", "Ni", "Ni", "Ni", "Ni", "Ni", "Ni", "B", "B", "B", "B", "Ni", "Ni", "Ni", "Ni", "Ni", "Ni", "Ni", "Ni", "B", "B", "B", "B", "Ni", "Ni", "Ni", "Ni", "Ni", "Ni", "Ni", "Ni", "B", "B", "B", "B", "Ni", "Ni", "Ni", "Ni", "Ni", "Ni", "Ni", "Ni", "B", "B", "B", "B", "Ni", "Ni", "Ni", "Ni", "Ni", "Ni", "Ni", "Ni", "B", "B", "B", "B", "Ni", "Ni", "Ni", "Ni", "Cu", "Cu", "Cu", "Cu", "Cu", "Cu", "Cu", "Cu", "Cu", "Cu", "Cu", "Cu", "Cu", "Cu", "Cu", "Cu", "Cu", "Cu", "Cu", "Cu", "Cu", "Cu", "Cu", "Cu", "Cu", "Cu", "Cu", "Cu", "Cu", "Cu", "Cu", "Cu", "Cu", "Cu", "Cu", "Cu", "Cu", "Cu", "Cu", "Cu"], "positions_angstrom": [[-2.849, 7.312, 5.5], [-6.912, 7.312, 5.5], [2.299, 3.397, 5.5], [-1.764, 3.397, 5.5], [-4.889, 6.822, 5.764], [-8.952, 6.822, 5.764], [0.259, 2.906, 5.764], [-3.804, 2.906, 5.764], [-3.89, 4.948, 5.913], [-4.975, 8.863, 5.913], [-9.038, 8.863, 5.913], [0.173, 4.948, 5.913], [-1.871, 5.538, 6.981], [-5.934, 5.538, 6.981], [-7.019, 9.453, 6.981], [-0.786, 1.622, 6.981], [-5.967, 7.643, 7.244], [-10.03, 7.643, 7.244], [-0.819, 3.727, 7.244], [-4.882, 3.727, 7.244], [-3.939, 7.116, 7.56], [-8.002, 7.116, 7.56], [1.209, 3.201, 7.56], [-2.854, 3.201, 7.56], [-3.942, 5.039, 8.609], [-5.027, 8.955, 8.609], [-9.09, 8.955, 8.609], [0.121, 5.039, 8.609], [-1.905, 4.539, 8.866], [-5.968, 4.539, 8.866], [-7.053, 8.454, 8.866], [-0.82, 0.624, 8.866], [-1.963, 6.631, 9.126], [-6.026, 6.631, 9.126], [-7.111, 10.546, 9.126], [-0.878, 2.716, 9.126], [-4.021, 7.206, 10.23], [-8.079, 7.188, 10.217], [1.129, 3.274, 10.195], [-2.934, 3.286, 10.202], [-2.99, 5.371, 10.461], [-7.052, 5.365, 10.481], [-8.137, 9.278, 10.455], [-1.902, 1.451, 10.443], [-5.009, 4.874, 10.736], [-6.097, 8.769, 10.739], [0.138, 0.948, 10.724], [-0.948, 4.872, 10.722], [-2.025, 6.709, 11.75], [-6.095, 6.688, 11.794], [-7.192, 10.617, 11.76], [-0.949, 2.795, 11.74], [-4.08, 6.188, 12.104], [-5.192, 10.081, 12.072], [1.056, 2.268, 12.056], [-0.007, 6.189, 12.062], [-3.01, 4.368, 12.342], [-4.13, 8.273, 12.403], [-8.161, 8.332, 12.331], [1.078, 4.403, 12.301], [-5.068, 4.927, 13.491], [-6.159, 8.866, 13.616], [0.111, 1.007, 13.536], [-0.954, 4.902, 13.437], [-5.138, 6.98, 13.655], [-6.251, 10.945, 13.517], [0.01, 3.107, 13.497], [-1.044, 6.998, 13.568], [-3.006, 6.393, 13.829], [-7.264, 6.576, 13.812], [-8.343, 10.497, 13.841], [-1.99, 2.556, 13.845], [-10.368, 10.383, 15.499], [-8.202, 8.654, 15.337], [-6.115, 7.331, 15.663], [-4.251, 5.813, 15.683], [-12.582, 12.128, 15.467], [-8.964, 12.374, 15.363], [-6.702, 10.692, 15.535], [-4.657, 9.208, 15.69], [-2.672, 7.774, 15.686], [-11.038, 14.014, 15.534], [-10.65, 12.179, 17.279], [-8.584, 10.593, 17.229], [-6.543, 9.067, 17.36], [-4.432, 7.512, 17.445], [-2.392, 5.931, 17.359], [-12.142, 10.227, 17.244], [-10.08, 8.634, 17.253], [-8.009, 7.116, 17.351], [-5.943, 5.566, 17.425], [-3.863, 3.974, 17.383], [-10.347, 10.436, 19.124], [-8.288, 8.869, 19.124], [-6.229, 7.303, 19.124], [-4.17, 5.737, 19.124], [-12.406, 12.002, 19.124], [-8.858, 12.393, 19.124], [-6.799, 10.827, 19.124], [-4.74, 9.261, 19.124], [-2.681, 7.695, 19.124], [-10.917, 13.959, 19.124], [-10.632, 12.198, 20.904], [-8.573, 10.631, 20.904], [-6.514, 9.065, 20.904], [-4.455, 7.499, 20.904], [-2.396, 5.933, 20.904], [-12.121, 10.24, 20.904], [-10.062, 8.674, 20.904], [-8.003, 7.108, 20.904], [-5.944, 5.542, 20.904], [-3.884, 3.975, 20.904]]}, "run_times": ["search of a film's placings with PET-MAD (112 atoms): 51 s on 16 vCPUs (AMD EPYC).", "r²SCAN+rVV10 relaxation of a slab, 5 runs (40 to 112 atoms): 42 to 215 s each on 16 vCPUs (AMD EPYC)."]}